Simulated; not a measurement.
{"formula": "FrAmF6", "space_group": "R-3", "property": "Bader charges", "method": {"name": "r²SCAN, with Bader's analysis of the density", "program": "our DFT code", "known_error": "In our tests on over 100 crystals, our DFT code's and VASP's mean charges of an element differed by 0.01 e in the median, and by about 0.3 e at most, in perchlorates, where our DFT code's match a calculation with all the electrons."}, "notes": ["A Bader charge is not an oxidation state: in a salt it's usually smaller, and in an alloy it also counts how the atoms share the space.", "Our own script averages the atoms' charges, and gives any maximum of the density on a bond between two like atoms of a non-metal or metalloid to those atoms.", "The values leave out spin–orbit coupling.", "The remaining notes are on the crystal's structure and ground state.", "Nearly all the compounds of Am and Fr from which the hull is built are copies of like elements' compounds, so a missing competing phase is likelier than usual.", "A partly filled 5f shell has several states in r²SCAN, and a calculation can end in one that is up to 0.1 eV per atom above the lowest, with another gap and another ranking of the magnetic orders. In our tests against measurement, r²SCAN bound trivalent americium too weakly, by about 0.8 eV for each Am atom, and tetravalent by 0.4. So it can make americium divalent where it really isn't.", "The ground state's moments on americium are the spins alone, without the orbital moments that spin–orbit coupling brings. In trivalent americium, the usual kind, the orbital moment cancels the spin, so americium may really have no moment.", "r²SCAN puts the filled 5f levels of americium too high and the empty ones too low, so the real gap may be much wider than r²SCAN's, as it was by 1.5 to 2 eV in our tests of three dioxides.", "With spin–orbit coupling a gap in r²SCAN is usually too narrow, so it needn't be nearer the real one than the gap without.", "r²SCAN can choose the wrong magnetic order, or give one to a crystal that really has none."], "caution": "The crystal's structure or ground state is in some doubt; see the notes after the results.", "values": {"mean_charges_e": {"Fr": 0.98, "Am": 2.8, "F": -0.63}, "mean_basin_volumes_Å3": {"Fr": 40.1, "Am": 14.4, "F": 17.5}}, "structure": {"cell": {"a": 8.12, "c": 8.39}, "sites": [["Fr", "3a", 0, 0, 0], ["Am", "3b", 0, 0, 0.5], ["F", "18f", 0.0472, 0.2223, 0.6458]], "relaxed_in": "r²SCAN", "starting_structure": "a guess, made by putting other elements into another crystal's structure, with its cell estimated from like compounds, by learned potentials and a fit to DFT's volumes"}, "ground_state": {"method": "r²SCAN", "program": "our DFT code", "energy_above_hull_meV_per_atom": 0, "magnetic_order": "ferromagnetic", "kind_of_order_is_decided_in_this_method": false}, "notes_on_the_results": {"notes": ["The remaining notes are on the crystal's structure and ground state.", "The magnetic order is undecided, since the lowest states are too close to rank with confidence."]}, "run_times": {"this_property": ["Our DFT code, r²SCAN single point with Bader charges (8 atoms, 432 k-points, spin-polarised): 10 s on 16 vCPUs (AMD EPYC)."]}}